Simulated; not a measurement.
{"formula": "Mg5Pd3Ag", "space_group": "P6_3/mcm", "property": "electric field gradients and quadrupole couplings", "method": {"name": "r²SCAN", "program": "dft", "known_error": "In our tests on 74 crystals, 83 quadrupole couplings of various elements lay typically 10% from the measured ones, and within 25% four times in five, though small ones can be far off."}, "caution": "Some of these results are doubtful; see the notes after them.", "structure": {"cell": {"a": 7.962, "c": 5.599}, "sites": [["Mg", "4d", "1/3", "2/3", 0], ["Mg", "6g", 0.3022, 0, 0.25], ["Pd", "6g", 0.6326, 0, 0.25], ["Ag", "2b", 0, 0, 0]], "relaxed_in": "r²SCAN", "starting_structure": "a calculated one from the Alexandria database"}, "values": {"sites": null}, "ground_state": {"method": "r²SCAN", "program": "dft", "energy_above_hull_meV_per_atom": 63, "magnetic_order": "none"}, "notes_on_the_results": {"notes": ["The gradients are for atoms at rest. Vzz is the tensor's principal value of largest size, in 10²¹ V/m², and η its asymmetry. C_Q is the size of eQVzz/h, for ²⁵Mg, which has spin 5/2 and Q = +199 mb (Stone, IAEA, INDC(NDS)-0833, 2021). A site's number counts its element's sites in the structure's order. None is given as a value, since a gradient at Mg didn't settle.", "The gradient at Mg1 didn't settle, since its Vzz of about −0.15 changes by 0.06 on a coarser mesh of k-points.", "At Mg2, Vzz = −0.63 at right angles to c (towards a neighbouring Pd) and η = 0.89, so ²⁵Mg has C_Q = 3.04 MHz and its highest NQR line at 0.819 MHz.", "Vzz at other sites: Pd −1.91 (with η = 0.92, so of unsure sign), Ag −6.53.", "At another element's site that isn't called unsure, a coarser mesh of k-points may change the gradient by up to a quarter, or by 0.04 × 10²¹ V/m² where it is small."]}, "run_times": {"this_property": ["r²SCAN single point with electric field gradients, 2 runs (18 atoms): 12 s (768 k-points) and 13 s (441 k-points) on 16 vCPUs."]}}